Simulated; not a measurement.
{"formula": "Sr2H3Cl", "space_group": "P-3m1", "property": "Bader charges", "method": {"name": "r²SCAN, with Bader's analysis of the density", "program": "our DFT code", "known_error": "In our tests on over 100 crystals, our DFT code's and VASP's mean charges of an element differed by 0.01 e in the median, and by about 0.3 e at most, in perchlorates, where our DFT code's match a calculation with all the electrons."}, "notes": ["A Bader charge is not an oxidation state: in a salt it's usually smaller, and in an alloy it also counts how the atoms share the space.", "Our own script averages the atoms' charges, and gives any maximum of the density on a bond between two like atoms of a non-metal or metalloid to those atoms.", "The remaining notes are on the crystal's structure and ground state.", "The gap in r²SCAN is typically 20 to 30% too narrow, by our tests."], "values": {"mean_charges_e": {"Sr": 1.52, "H": -0.73, "Cl": -0.85}, "mean_basin_volumes_Å3": {"Sr": 18.3, "H": 11.2, "Cl": 31.5}}, "structure": {"cell": {"a": 4.123, "c": 6.909}, "sites": [["Sr", "2d", "1/3", "2/3", 0.2011], ["H", "1a", 0, 0, 0], ["H", "2d", "1/3", "2/3", 0.8406], ["Cl", "1b", 0, 0, 0.5]], "relaxed_in": "r²SCAN", "starting_structure": "a calculated one, made by putting other elements into a structure from the Materials Project or the Crystallography Open Database and relaxing it with the learned potential PET-OMat"}, "ground_state": {"method": "r²SCAN", "program": "our DFT code", "energy_above_hull_meV_per_atom": 17, "magnetic_order": "none"}, "run_times": {"this_property": ["Our DFT code, r²SCAN single point with Bader charges (6 atoms, 450 k-points): 7 s on 4 vCPUs (Intel Xeon)."]}}